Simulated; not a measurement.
{"formula": "Li2TiO3", "space_group": "C2/c", "property": "large polarons", "method": {"name": "r²SCAN, by Fröhlich's model and Feynman's solution of it, from the band masses, the Born charges and the vibrations at Γ", "program": "dft", "known_error": "In our tests on six simple semiconductors and halides, the electrons' coupling lay within 20% of the value that follows from measurements in five (listed by Devreese, arXiv:cond-mat/0004497) and was half of it in CuCl (whose measured phonon we took from memory), and holes, edges of d or f bands and compounds of Pb, Bi or Po weren't tested."}, "notes": ["Masses are in electron masses, at the polar phonons' energy from each band edge, and α is the Fröhlich coupling. The model leaves out short-range forces, which can trap a carrier whatever its α.", "Here k is in the reciprocal vectors of the cell that is given.", "The remaining notes are on the crystal's structure and ground state.", "In a wide-gap oxide of Ti, V, Nb, Ta, Mo or W, the gap in r²SCAN is typically 0 to 15% below the measured edge of absorption, by our tests."], "caution": "Some of these results are doubtful; see the notes after them.", "structure": {"cell": {"a": 5.047, "b": 8.761, "c": 9.694, "beta": 100.23}, "sites": [["Li", "4c", 0.25, 0.25, 0], ["Li", "4e", 0, 0.5842, 0.25], ["Li", "8f", 0.2396, 0.4203, 0.4995], ["Ti", "4e", 0, 0.2494, 0.25], ["Ti", "4e", 0, 0.9172, 0.25], ["O", "8f", 0.1057, 0.0842, 0.1365], ["O", "8f", 0.1389, 0.406, 0.1341], ["O", "8f", 0.1401, 0.2371, 0.6364]], "relaxed_in": "r²SCAN", "starting_structure": "a measured one from the Crystallography Open Database"}, "values": {"electron_frohlich_coupling": null, "electron_polaron_binding_meV": null, "electron_polaron_mass_m_e": null, "hole_frohlich_coupling": null, "hole_polaron_binding_meV": null, "hole_polaron_mass_m_e": null, "mean_longitudinal_polar_phonon_meV": 89}, "ground_state": {"method": "r²SCAN", "program": "dft", "energy_above_hull_meV_per_atom": 0, "magnetic_order": "none"}, "notes_on_the_results": {"notes": ["ε∞ is 4.38 and ε₀ is 30.4, and 1/ε∞ − 1/ε₀, as a mean over directions, is 0.195. The longitudinal polar modes that screen most lie between 77 and 96 meV.", "Electrons, at the zone-boundary point k = (0.5, 0.5, −0.5): the conductivity mass is 2.0, and α uses ⟨√m⟩² = 2.1. Summed over the polar modes, α is 3.57, and with a mean phonon of 89 meV the length √(ħ/2mω) is 4.5 Å. The polaron is bound by 332 meV, and its mass is 4.8. By direction and band, the masses run from about 1.4 to 4.9 or more, so one mass stands for them only roughly. So heavy a carrier, with so short a length, may really be a small polaron, which this model doesn't describe. None of these numbers for the electrons counts as a value, since in r²SCAN another valley at the zone-boundary point k = (0, 1, 0), or a flat stretch of the band, lies within 0.05 eV of their edge, and the model leaves that out.", "Holes, at a point near k = (0, 0.42, 0): the conductivity mass is 1.9, and α uses ⟨√m⟩² = 2.4. Summed over the polar modes, α is 3.69, and with a mean phonon of 89 meV the length √(ħ/2mω) is 4.2 Å. The polaron is bound by 347 meV, and its mass is 7.1. With the band's anisotropy, the coupling is taken to add to the polaron's mass as α = 4.91 would in a round band. By direction and band, the masses run from about 0.87 to 6.6 or more, so one mass stands for them only roughly. So heavy a carrier, with so short a length, may really be a small polaron, which this model doesn't describe. None of these numbers for the holes counts as a value, since in r²SCAN another valley at a point near k = (0.23, 0.22, −0.07), or a flat stretch of the band, lies within 0.05 eV of their edge, and the model leaves that out."]}, "run_times": {"this_property": ["r²SCAN DFPT Γ-point phonons, permittivity and Born charges with their ground state (24 atoms, 50 k-points, further k-points of its own for the field's response): 41 s on 16 vCPUs (AMD EPYC).", "r²SCAN single point with band energies, 2 runs (24 atoms, 50 k-points): 12 s (bands at 189 k-points) and 13 s (bands at 196 k-points) on 16 vCPUs (AMD EPYC).", "r²SCAN single point with band energies, 6 runs (24 atoms, 50 k-points): from 11 s (bands at 5 k-points) to 16 s (bands at 22 k-points) on 4 vCPUs (AMD EPYC), summing to 77 s.", "Together these used 23 vCPU-minutes."]}}